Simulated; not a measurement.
{"formula": "SrFeNiAs2", "space_group": "I-4m2", "property": "electric field gradients and quadrupole couplings", "method": {"name": "r²SCAN", "program": "our DFT code", "known_error": "In our tests on 74 crystals, none a known magnet or with a U, 83 quadrupole couplings lay typically 10% from the measured ones, but small ones can be far off, and in four salts with nearly degenerate d orbitals Fe's Mössbauer splittings were mostly 1.6 to 3 times too large."}, "notes": ["The gradients are for atoms at rest. Vzz is the tensor's principal value of largest size. A coupling is the size of eQVzz/h, for the isotope's tabulated quadrupole moment Q (Stone, IAEA, INDC(NDS)-0833, 2021).", "The gradient at Ni is less sure than the known error says. In our repeats of gradients over 0.3 × 10²¹ V/m² that passed our other checks, our DFT code's and VASP's sizes differed by over a quarter at 17 of 48 sites of Ni and 12 of 44 of Ir, against 4% of all others.", "The gradients are those of the magnetic state, whose order, uneven filling of the orbitals or slight distortion can give a site a gradient or an asymmetry that the structure's symmetry forbids. Where it makes a site's atoms differ, the largest is given. An NQR line leaves out the hyperfine field of that order, which would split it.", "The remaining notes are on the crystal's structure and ground state.", "r²SCAN can give a metal moments that are too large, or that the real one lacks, and can choose the wrong order."], "caution": "Some of these results are doubtful; see the notes after them.", "values": {"sites": {"Sr": {"Vzz_1e21_V_per_m2": -1.36, "asymmetry": 0.18, "isotope": "87Sr", "quadrupole_coupling_size_MHz": 10.0, "highest_NQR_line_MHz": 1.67}, "Fe": {"Vzz_1e21_V_per_m2": 2.34, "asymmetry": 0.06}, "Ni": {"Vzz_1e21_V_per_m2": -0.54, "asymmetry": 0.15, "isotope": "61Ni", "quadrupole_coupling_size_MHz": 2.12, "highest_NQR_line_MHz": 1.06}, "As": {"Vzz_1e21_V_per_m2": 4.17, "asymmetry": 0.95, "Vzz_axis": "along c", "isotope": "75As", "quadrupole_coupling_size_MHz": 31.4, "highest_NQR_line_MHz": 17.9}}}, "structure": {"cell": {"a": 4.017, "c": 11.758}, "sites": [["Sr", "2a", 0, 0, 0], ["Fe", "2c", 0, 0.5, 0.25], ["Ni", "2d", 0, 0.5, 0.75], ["As", "4e", 0, 0, 0.3563]], "relaxed_in": "r²SCAN", "starting_structure": "a calculated one from the Open Quantum Materials Database"}, "ground_state": {"method": "r²SCAN", "program": "our DFT code", "energy_above_hull_meV_per_atom": 0, "magnetic_order": "antiferromagnetic"}, "notes_on_the_results": {"notes": ["By Löwdin's projections, As's p orbital along the axis of Vzz holds 1.27 electrons, and the two across it 1.34 each on average. These counts move charge from anions to cations, so they compare only between sites with like neighbours, and to about 0.03 electron. In our tests an imbalance of under 0.2 electron followed the gradient poorly.", "At Sr, Fe and Ni, a coarser mesh of k-points may change the gradient by up to a quarter, or by 0.04 × 10²¹ V/m² where it is small.", "Where the asymmetry is near 1, Vzz's sign and axis say little."]}, "run_times": {"this_property": ["Our DFT code, r²SCAN single point with electric field gradients, 2 runs (10 atoms, spin-polarised): 2.0 min (972 k-points) and 3.5 min (2,160 k-points) on 16 vCPUs (AMD EPYC).", "Our DFT code, r²SCAN single point (10 atoms, 560 k-points, spin-polarised): 72 s on 16 vCPUs (AMD EPYC).", "Together these used 1.8 vCPU-hours."]}}